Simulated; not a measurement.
{"formula": "CaNi4AsP2", "space_group": "P4/mmm", "property": "Bader charges", "method": {"name": "r²SCAN, with Bader's analysis of the density", "program": "our DFT code", "known_error": "In our tests on over 100 crystals, our DFT code's and VASP's mean charges of an element differed by 0.01 e in the median, and by about 0.3 e at most, in perchlorates, where our DFT code's match a calculation with all the electrons."}, "notes": ["A Bader charge is not an oxidation state: in a salt it's usually smaller, and in an alloy it also counts how the atoms share the space.", "Our own script averages the atoms' charges, and gives any maximum of the density on a bond between two like atoms of a non-metal or metalloid to those atoms.", "Electrons between the atoms, as in an electride, count as an atom's unless the density has a maximum there."], "structure": {"cell": {"a": 3.898, "c": 7.258}, "sites": [["Ca", "1a", 0, 0, 0], ["Ni", "4i", 0, 0.5, 0.3138], ["As", "1b", 0, 0, 0.5], ["P", "2h", 0.5, 0.5, 0.1611]], "relaxed_in": "r²SCAN", "starting_structure": "a calculated one from the Alexandria database"}, "values": {"mean_charges_e": {"Ca": 1.38, "Ni": 0.07, "As": -0.33, "P": -0.67}, "mean_basin_volumes_Å3": {"Ca": 11.8, "Ni": 12.1, "As": 15.9, "P": 17.1}}, "ground_state": {"method": "r²SCAN", "program": "our DFT code", "energy_above_hull_meV_per_atom": 73, "magnetic_order": "none"}, "run_times": {"this_property": ["Our DFT code, r²SCAN single point with Bader charges (8 atoms, 810 k-points): 25 s on 4 vCPUs (AMD EPYC)."]}}